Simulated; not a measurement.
{"formula": "Ta3VMo8", "space_group": "Immm", "property": "optical response and colour of a metal", "method": {"name": "r²SCAN", "program": "dft", "known_error": "In our tests on 21 metals, its reflectance near 633 nm missed the measured one by 4 percentage points in the median, but by 19 to 28 in copper, TiN and AuAl₂, and in an earlier test by 38 in VN."}, "notes": ["The spectrum is that of independent particles, without local fields or spin–orbit coupling. The free electrons' damping isn't calculated, but taken as 0.1 eV. The transitions between bands are smeared by 0.1 eV, and their lifetimes, which would smooth peaks and dips, are left out.", "A reflectance is a flat surface's at normal incidence, and the colour is that of its mirror reflection in daylight. They and ε are means over polarisations. The film is free-standing and has that mean ε, and the sunlight is AM1.5G. The sphere is far smaller than the wavelength, and a value for a range is a mean over photon energy.", "The lowest plasmon is taken as the first energy at which ε₁ rises through zero with an ε₂ under 2, or under 5 if that zero is sharp. The strongest peak of energy loss can lie far higher. Over 8 eV ε₁ often grazes zero, so the plasmon can be many eV wide, and another zero could have counted. Its energy hasn't been tested against measurement."], "structure": {"cell": {"a": 4.483, "b": 8.949, "c": 9.544}, "sites": [["Ta", "2a", 0, 0, 0], ["Ta", "4h", 0, 0.2483, 0.5], ["V", "2d", 0.5, 0, 0.5], ["Mo", "4i", 0, 0, 0.3322], ["Mo", "4j", 0.5, 0, 0.1721], ["Mo", "8l", 0, 0.2526, 0.1695]], "relaxed_in": "r²SCAN", "starting_structure": "a calculated one from the Alexandria database"}, "values": {"unscreened_plasma_energy_of_free_electrons_eV": 6.56, "least_unscreened_plasma_energy_over_polarisations_eV": 6.29, "polarisation_of_plasmon_and_onset": "none, as they are those of the mean ε", "lowest_plasmon_eV": 10.95, "interband_onset_eV": null, "reflectance_percent": {"450 nm": 58, "550 nm": 56, "633 nm": 57, "650 nm": 58}, "permittivity_at_633_nm": {"ε1": 0.41, "ε2": 26}, "interband_ε2": {"0.5 eV": 45, "0.75 eV": 47, "1 eV": 45, "1.25 eV": 38, "1.5 eV": 31, "2 eV": 25, "3 eV": 22, "5 eV": 20}, "colour_CIELAB": {"L*": 80, "a*": 1, "b*": -1, "C*": 1}, "sunlight_absorbed_by_an_opaque_piece_percent": 35, "daylight_through_a_10_nm_film_percent": 16, "width_of_hyperbolic_range_eV": 0.0, "absorption_of_a_small_sphere_in_water_um2_per_um3": {"400 to 700 nm": 10, "700 to 1350 nm": 4.0}, "mean_interband_ε2_from_800_to_2500_nm": 41}, "ground_state": {"method": "r²SCAN", "program": "dft", "energy_above_hull_meV_per_atom": 15, "magnetic_order": "none"}, "notes_on_the_results": {"notes": ["The free electrons' plasma energy is 6.56 eV (6.7 along a, 6.7 along b and 6.3 along c). The mean ε₁ first rises through zero at 1.93 eV, but with an ε₂ of 26 that is too damped to count as a plasmon. The lowest zero that is sharp, or has little loss, is the plasmon at 10.95 eV.", "The mean ε₂ of the transitions between bands is already over 1 at 0.3 eV, the lowest energy that is looked at, so no onset is given. A clear window, in which it stays under 1 just above the plasmon, is looked for only where the plasmon lies under 5 eV.", "At 633 nm, depending on the polarisation, it reflects 57% along a, 57% along b and 59% along c, a contrast of 2 points.", "The absorption of a small sphere of it in water has no strong, clear peak between 0.5 and 5 eV, but rises to 25 μm² per μm³ by 5 eV. The sphere's plasmon needs ε₁ near −3.5 and a small ε₂.", "From 2.86 eV to 3.05 eV, ε₁ is negative for one polarisation and positive for another, and that is the widest of several such stretches. But to count as hyperbolic it has to be larger in size than ε₂ in both, and no such range is 0.05 eV wide. Within that stretch it comes nearest at 2.96 eV, where ε is 0.63 + 23i along a, 0.39 + 23i along b and −0.54 + 22i along c."]}, "run_times": {"this_property": ["r²SCAN single point with independent-particle optics (12 atoms, 320 k-points, 80-point k-mesh for the optics, 202 bands, k·p interpolation between the k-points): 3.0 min on 4 vCPUs (AMD EPYC)."]}}